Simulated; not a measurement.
{"formula": "KMo5O13", "space_group": "P2_1", "property": "refractive index and optical absorption", "method": {"name": "r²SCAN+U by independent particles, moved to HSE06's gap, without excitons, local fields, phonons or spin–orbit coupling", "program": "dft", "known_error": "We have no test on magnets, and in our tests on 54 other crystals with direct gaps over 1.2 eV, it missed the refractive index measured below the gap by 3% on average."}, "notes": ["In a magnet one shift for all transitions is crude, and those within an ion's own shell, which colour many such crystals, are missing.", "The onsets share the error of HSE06's gap. In our one test on a magnet of a 4d or 5d metal HSE06's gap was about 2 eV wider than the measured one, and in 44 magnetic insulators of 3d metals it missed by 0.7 eV on average.", "Coordinates of k are in the reciprocal axes of the conventional cell.", "The remaining notes are on the crystal's structure and ground state.", "The gap in r²SCAN+U may be too narrow, but a U on Mo or W can also open a gap in a crystal that is really a metal.", "r²SCAN+U can choose the wrong magnetic order, or give one to a crystal that really has none.", "With a U, an order of the d orbitals can distort a crystal far more than it really does."], "caution": "Some of these results are doubtful; see the notes after them.", "values": {"refractive_index_at_long_wavelengths": 3.06, "electronic_permittivity": 9.38, "refractive_index_at_589_nm": 2.55, "refractive_index_at_589_nm_by_polarisation": {"at 16° from c": 2.39, "at 33° from a": 2.64, "along b": 2.67}, "birefringence_at_long_wavelengths": 0.573, "birefringence_at_589_nm": 0.28, "abbe_number": null, "onset_of_direct_absorption_at_1_per_μm_eV": 0.77, "onset_above_band_gap_eV": 0.21, "onset_of_direct_absorption_at_10_per_μm_eV": 1.27, "direct_absorption_at_589_nm_per_μm": 18, "efficiency_of_an_ideal_solar_cell_0.5_μm_thick_by_direct_absorption_percent": 15.2}, "structure": {"cell": {"a": 5.576, "b": 16.884, "c": 5.611, "beta": 107.46}, "sites": [["K", "2a", 0.1301, 0, 0.3578], ["Mo", "2a", 0.014, 0.7497, 0.4846], ["Mo", "2a", 0.2262, 0.3818, 0.2715], ["Mo", "2a", 0.2422, 0.6055, 0.2632], ["Mo", "2a", 0.3752, 0.18, 0.1215], ["Mo", "2a", 0.3959, 0.8216, 0.1076], ["O", "2a", 0.0001, 0.3588, 0.4915], ["O", "2a", 0.0179, 0.6407, 0.4837], ["O", "2a", 0.0694, 0.1189, 0.9936], ["O", "2a", 0.0701, 0.878, 0.9923], ["O", "2a", 0.2036, 0.5, 0.2923], ["O", "2a", 0.2159, 0.2596, 0.2846], ["O", "2a", 0.2346, 0.741, 0.2643], ["O", "2a", 0.2991, 0.2514, 0.8105], ["O", "2a", 0.3159, 0.7499, 0.7991], ["O", "2a", 0.4298, 0.6105, 0.0523], ["O", "2a", 0.4481, 0.3885, 0.0577], ["O", "2a", 0.4889, 0.3781, 0.5715], ["O", "2a", 0.4967, 0.6184, 0.5549]], "relaxed_in": "r²SCAN+U (U = 2.7 eV on Mo)", "starting_structure": "a measured one from the Crystallography Open Database"}, "ground_state": {"method": "r²SCAN+U", "program": "dft", "energy_above_hull_meV_per_atom": 49, "magnetic_order": "ferromagnetic"}, "notes_on_the_results": {"notes": ["Those differ slightly, which adds to the error of any difference between the runs, and can by itself fail a check.", "Every transition is moved up by 0.14 eV, which makes the least direct gap 0.74 eV, as in HSE06. The band gap in HSE06 is 0.56 eV, and without phonons nothing is absorbed between the two.", "The transition across r²SCAN+U's least direct gap, at the zone-boundary point k = (0.5, 0, −0.5), is weak: its Kane energy 2|p|²/m is 0.04 eV, as a mean over polarisations. The first transition at that point whose mean Kane energy is 1 eV or more lies 3.02 eV higher.", "The polarisations' onsets lie close together: their spread, from where one reaches 1 per μm to where all do, is 0.02 eV.", "Up to 8 eV, the mean ε₂, smoothed by 0.1 eV, has peaks of 4.8 at 1.0 eV, 5.9 at 1.8 eV and 6.6 at 4.7 eV.", "Light of 589 nm lies above the direct gap, so the index there is the real part of a complex one, which we haven't tested and which can change fast with the wavelength. The mean index doesn't rise from 656 nm to 486, where it is 2.55 and 2.29, so it has no Abbe number.", "Sunlight (AM1.5G) offers 64.3 mA/cm² above the band gap of 0.56 eV, of which a film 500 nm thick on a mirror, with no reflection at its front, absorbs 56.5 by direct transitions. With only the radiative loss of a perfect absorber with that gap, a film's efficiency would be 15.2%.", "Where absorption is strong near so narrow a direct gap, a small error in that gap changes the index greatly, even at long wavelengths. So the index, the permittivity and any birefringence may be far off.", "HSE06 can hold up moments and open a false gap in a compound of a 4d or 5d metal that is really a metal, as many ruthenates and molybdates are.", "The remaining notes are on the crystal's structure and ground state.", "The crystal's relaxation began in space group Cmcm with 38 atoms in the primitive cell, and didn't keep that symmetry.", "The gap depends on the magnetic order: on the k-points of the final runs in r²SCAN+U, an order with opposed spins at +18.0 meV per magnetic atom has a gap about 0.5 eV wider than the given order's.", "A U works against bonds between atoms of Mo or W, and favours moments in their place. In this crystal, atoms of Mo or W have moments, and their polyhedra share edges or faces. Not all such neighbours really bond. But if these do, their moments, their couplings and the gap may be false, and a form with shorter bonds may be more stable. An oxide may also seem much more stable than it is: of 36 with such moments, the U lowered the energy above the hull in 28, and by over 100 meV per atom in 11."]}, "run_times": {"this_property": ["HSE06 single point with band energies (38 atoms, 16 k-points, bands at 9 k-points, spin-polarised): 16 min on 32 vCPUs (AMD EPYC).", "PBEsol+U single point, 5 runs (38 atoms, 9 k-points, spin-polarised): 29 to 33 s each on 4 vCPUs (AMD EPYC), summing to 2.6 min.", "PBEsol+U search for the lowest filling of the orbitals (38 atoms, 9 k-points, spin-polarised, light settings): 7.7 min on 4 vCPUs (AMD EPYC).", "HSE06 single point with band energies (38 atoms, 16 k-points, bands at 9 k-points, spin-polarised): 2.2 min on 32 vCPUs (AMD EPYC).", "r²SCAN+U single point with independent-particle optics (38 atoms, 88 k-points, 322 bands, k·p interpolation between the k-points, spin-polarised): 5.0 min on 16 vCPUs (AMD EPYC).", "r²SCAN+U single point with independent-particle optics (38 atoms, 88 k-points, 1 k-point for the optics, 98 empty bands, spin-polarised): 3.2 min on 16 vCPUs (AMD EPYC).", "Together these used 13 vCPU-hours."]}}